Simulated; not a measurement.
{"formula": "Sr2NiIn2Sn4", "space_group": "I4/mmm", "property": "electric field gradients and quadrupole couplings", "method": {"name": "r²SCAN", "program": "dft", "known_error": "In our tests on 74 crystals, 83 quadrupole couplings of various elements lay typically 10% from the measured ones, and within 25% four times in five, though small ones can be far off."}, "notes": ["The gradients are for atoms at rest. Vzz is the tensor's principal value of largest size. A coupling is the size of eQVzz/h, for the isotope's tabulated quadrupole moment Q (Stone, IAEA, INDC(NDS)-0833, 2021).", "Spin–orbit coupling is left out, which can move the gradients at and beside In and Sn. In our tests it moved some heavy elements' by next to nothing, and Bi's in Bi₂Se₃ by over half."], "caution": "Some of these results are doubtful; see the notes after them.", "structure": {"cell": {"a": 6.987, "c": 9.628}, "sites": [["Sr", "4d", 0, 0.5, 0.25], ["Ni", "2a", 0, 0, 0], ["In", "4e", 0, 0, 0.2742], ["Sn", "8h", 0.2656, 0.2656, 0]], "relaxed_in": "r²SCAN", "starting_structure": "a calculated one from the Alexandria database"}, "values": {"sites": {"Sr": {"Vzz_1e21_V_per_m2": -0.96, "asymmetry": 0.0, "isotope": "87Sr", "quadrupole_coupling_size_MHz": 7.05, "highest_NQR_line_MHz": 1.17}, "Ni": {"Vzz_1e21_V_per_m2": null}, "In": {"Vzz_1e21_V_per_m2": -4.85, "asymmetry": 0.0, "Vzz_axis": "along c (towards a neighbouring Ni)", "isotope": "115In", "quadrupole_coupling_size_MHz": 90.5, "highest_NQR_line_MHz": 15.1}, "Sn": {"Vzz_1e21_V_per_m2": -4.96, "asymmetry": 0.52}}}, "ground_state": {"method": "r²SCAN", "program": "dft", "energy_above_hull_meV_per_atom": 113, "magnetic_order": "none"}, "notes_on_the_results": {"notes": ["In 10²¹ V/m², Vzz comes out as +0.28 (asymmetry 0.00) at Ni. That isn't given as a value, since it changes much with the k-points.", "By Löwdin's projections, In's p orbital along the axis of Vzz holds 0.66 electrons, and the two across it 0.64 each on average. These counts move charge from anions to cations, so they compare only between sites with like neighbours, and to about 0.03 electron. In our tests an imbalance of under 0.2 electron followed the gradient poorly.", "At Sr and Sn, a coarser mesh of k-points may change the gradient by up to a quarter, or by 0.04 × 10²¹ V/m² where it is small."]}, "run_times": {"this_property": ["r²SCAN single point with electric field gradients (9 atoms, 12×12×12 k-mesh): 22 s on 16 vCPUs (Intel Xeon).", "r²SCAN single point with electric field gradients (9 atoms, 9×9×9 k-mesh): 40 s on 4 vCPUs (Intel Xeon).", "r²SCAN single point (9 atoms, 7×7×7 k-mesh): 34 s on 4 vCPUs (Intel Xeon).", "Together these used 11 vCPU-minutes."]}}